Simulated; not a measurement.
{"material": "amorphous La₂Si₂O₇ on monolayer WSe₂", "family": "amorphous insulators on monolayer channels", "design": {"channel": "WSe2", "host": "Si", "guest": "La", "share": 0.5, "nitrogen": 0}, "what": "one periodic stack of amorphous La₂Si₂O₇ and monolayer WSe₂, with two interfaces", "formula": "La22W12H8O81Se24Si22", "method": "A stack is periodic, with one perfect trigonal prismatic sheet of 12 formula units between the two faces of a film of the insulator. The film was melted and quenched alone by the learned potential PET-MAD, with every mass set to 25 u, and four hydrogens on each face, which extra anions balance (two H₂O in an oxide). Restraints kept it within 21 Å, the anions apart, and each hydrogen on an anion near its face. That potential, with D3's dispersion, laid the sheet on the film and set the stack's height. Then r²SCAN+rVV10 relaxed its atoms for up to about eight steps at Γ, and r²SCAN at one other k-point lined up the sheet and the film's middle by the potentials at their atoms. The insulator's edges are medians over 6 cells of the glass alone, which PET-MAD quenched and r²SCAN relaxed. They are from PBE0 with 1/ε∞ of exact exchange, in one snapshot of PET-MAD's zero-point and 300 K vibrations. The sheet is cut from the 2H crystal, as r²SCAN+rVV10 relaxes that. Its edges are the free sheet's in HSE06, each moved as spin–orbit coupling moves r²SCAN's. The code is our DFT code, but for the crystal, the spin–orbit shifts and the glass's ε∞, which are VASP's.", "check_against_measurements": {"summary": "This method failed its check, against 20 barriers for holes by photoemission on MoS₂ and WS₂ of one or more layers. A change of insulator was 1.31 eV off (root mean square), where 0.5 was allowed and predicting no change gives 1.28. The values were 1.0 eV off, and the worst, one each of TiO₂ and ZnO, 2.5 eV. Three changes of channel on silica were 0.95 eV off, against 0.57. Six conduction edges by internal photoemission were from 0.4 eV too low to 1.4 eV too high. These figures are from before hydrogen was tethered to the anions in the melt. The channel's gap, which the barrier for electrons subtracts, is unchecked, as are the density, the permittivity and the bonds.", "properties": {}}, "caveats": ["The barriers rest on the dipoles of the film's faces, which the potential and the assumed amount of hydrogen set, and the standard errors leave that out. The potential feels no long-range field, and nothing keeps a film unpolarised. So a stack's barriers are for the film's middle, between faces whose own can differ by 2 eV. An insulator that is grown on a sheet may meet it quite differently, and its screening of the sheet's gap isn't included.", "A stack has a gap if r²SCAN gives it over 0.3 eV at its one k-point. The others are averaged in, and the mean is unsound if they are the majority.", "By our own rule, a cell is partly crystallised if its cations' strongest Bragg peak is over half a perfect crystal's. Glassy ones have 0.15 to 0.4 of it, and some lie between.", "The hybrid's gaps of these glasses can miss those of real films by about 2 eV either way. Silica's is 9.9 eV against a measured 8.9 (Afanas'ev and Stesmans, 2000).", "The quick quench leaves defects in some films, such as molecules of water, or silicon with under four anions."], "against_photoemission": "This very pair wasn't compared. In the check's SiO₂ on multilayer WSe₂, the insulator's conduction edge over the channel's valence edge is 0.41 eV below one group's measured value. This design may miss by another amount.", "this_stack": {"electron_barrier_ev": 2.668, "hole_barrier_ev": 2.32, "r2scan_gap_at_one_k_point_ev": 2.254}, "mean_of_all_stacks": {"electron_barrier_ev": 2.345, "hole_barrier_ev": 2.643, "percent_with_a_gap": 100.0}, "partly_crystallised": false, "strongest_bragg_peak_of_the_cations": 0.171, "closest_pair_across_without_hydrogen": {"atoms": "Se–O", "angstrom": 3.01}, "hydrogens_on_no_anion": 0, "oxygens_with_two_or_more_hydrogens": 2, "silicons_with_under_four_anions": 0, "quench_ps": 15.0, "structure_from_learned_potential": {"lattice_angstrom": [[11.424, 0.0, 0.0], [-5.712, 9.894, 0.0], [0.0, 0.0, 25.883]], "sites_fractional": [["W", 0.1616, 0.6861, 0.0598], ["Se", 0.8252, 0.3527, 0.997], ["Se", 0.8272, 0.3529, 0.1248], ["W", 0.3258, 0.0183, 0.0608], ["Se", 0.9929, 0.685, 0.9961], ["Se", 0.9942, 0.6865, 0.1229], ["W", 0.1591, 0.1838, 0.0603], ["Se", 0.8263, 0.8524, 0.9954], ["Se", 0.8272, 0.8525, 0.1247], ["W", 0.3265, 0.5193, 0.0604], ["Se", 0.9931, 0.1852, 0.996], ["Se", 0.993, 0.1858, 0.1241], ["W", 0.4933, 0.8538, 0.0609], ["Se", 0.1601, 0.5186, 0.9954], ["Se", 0.1598, 0.519, 0.1242], ["W", 0.4928, 0.3511, 0.061], ["Se", 0.1609, 0.0188, 0.9956], ["Se", 0.159, 0.0185, 0.1249], ["W", 0.6609, 0.6866, 0.0605], ["Se", 0.3265, 0.3505, 0.9969], ["Se", 0.3256, 0.3519, 0.1246], ["W", 0.8269, 0.0183, 0.0604], ["Se", 0.4948, 0.6887, 0.9974], ["Se", 0.4935, 0.6859, 0.1245], ["W", 0.6596, 0.1863, 0.0611], ["Se", 0.3276, 0.8535, 0.9959], ["Se", 0.3261, 0.8518, 0.125], ["W", 0.8254, 0.5183, 0.0604], ["Se", 0.4927, 0.1847, 0.997], ["Se", 0.4924, 0.1848, 0.1254], ["W", 0.9934, 0.8538, 0.0598], ["Se", 0.6584, 0.5181, 0.9963], ["Se", 0.6597, 0.5192, 0.1249], ["W", 0.993, 0.3527, 0.06], ["Se", 0.6608, 0.0208, 0.9968], ["Se", 0.6608, 0.0195, 0.125], ["Si", 0.3523, 0.0418, 0.5323], ["O", 0.1434, 0.2314, 0.3094], ["O", 0.938, 0.5851, 0.2404], ["O", 0.875, 0.6928, 0.3259], ["O", 0.6573, 0.8124, 0.4659], ["O", 0.5316, 0.1127, 0.4261], ["O", 0.8287, 0.1917, 0.6553], ["La", 0.5372, 0.7505, 0.6149], ["La", 0.1214, 0.6705, 0.7501], ["O", 0.7292, 0.6412, 0.53], ["La", 0.4584, 0.6688, 0.3454], ["La", 0.5352, 0.4247, 0.8609], ["La", 0.5648, 0.2423, 0.3338], ["O", 0.7067, 0.3348, 0.5912], ["O", 0.952, 0.1429, 0.5098], ["O", 0.2469, 0.1451, 0.8426], ["O", 0.98, 0.036, 0.8416], ["O", 0.1303, 0.1851, 0.7629], ["O", 0.402, 0.0163, 0.3098], ["La", 0.319, 0.284, 0.6117], ["Si", 0.0661, 0.301, 0.5238], ["O", 0.1501, 0.0974, 0.6695], ["O", 0.2448, 0.5083, 0.2914], ["O", 0.0473, 0.6075, 0.4055], ["Si", 0.1215, 0.1709, 0.8278], ["O", 0.9723, 0.4696, 0.7], ["O", 0.1085, 0.8662, 0.837], ["O", 0.6034, 0.4665, 0.7092], ["Si", 0.725, 0.8875, 0.7277], ["O", 0.2075, 0.2958, 0.5336], ["Si", 0.2777, 0.5074, 0.6886], ["O", 0.4503, 0.7225, 0.528], ["La", 0.289, 0.3029, 0.4449], ["O", 0.3424, 0.7517, 0.784], ["O", 0.8753, 0.975, 0.7037], ["O", 0.407, 0.8709, 0.6189], ["O", 0.3157, 0.0998, 0.4788], ["O", 0.778, 0.0719, 0.4232], ["Si", 0.5064, 0.6883, 0.476], ["Si", 0.7684, 0.5496, 0.359], ["O", 0.9511, 0.7326, 0.7455], ["O", 0.37, 0.265, 0.7182], ["O", 0.7156, 0.915, 0.7886], ["Si", 0.189, 0.3836, 0.3315], ["O", 0.0926, 0.4027, 0.4753], ["O", 0.2888, 0.0738, 0.5805], ["Si", 0.7382, 0.0414, 0.3606], ["La", 0.9401, 0.4771, 0.6153], ["La", 0.8112, 0.0878, 0.8637], ["O", 0.6767, 0.9887, 0.5735], ["O", 0.1631, 0.7865, 0.6653], ["Si", 0.0334, 0.1037, 0.3442], ["O", 0.7491, 0.2847, 0.4933], ["La", 0.8908, 0.0708, 0.6032], ["O", 0.3841, 0.0189, 0.8303], ["O", 0.555, 0.1998, 0.7024], ["O", 0.3453, 0.9058, 0.5114], ["Si", 0.0124, 0.83, 0.3443], ["O", 0.7212, 0.168, 0.344], ["O", 0.0078, 0.3315, 0.5751], ["O", 0.0351, 0.9702, 0.323], ["O", 0.8148, 0.4389, 0.3456], ["O", 0.576, 0.9564, 0.8695], ["O", 0.4206, 0.5377, 0.8921], ["O", 0.4901, 0.5354, 0.788], ["O", 0.5694, 0.3738, 0.515], ["O", 0.2029, 0.3733, 0.6541], ["O", 0.1704, 0.6575, 0.5802], ["La", 0.2114, 0.6713, 0.4919], ["O", 0.7662, 0.8028, 0.6133], ["O", 0.2187, 0.0137, 0.7554], ["O", 0.6134, 0.906, 0.6945], ["O", 0.3842, 0.2203, 0.2662], ["O", 0.0568, 0.5318, 0.8202], ["O", 0.8801, 0.0664, 0.3343], ["O", 0.0055, 0.8245, 0.4078], ["Si", 0.2405, 0.0036, 0.8204], ["O", 0.76, 0.5787, 0.8505], ["Si", 0.5772, 0.5161, 0.5303], ["O", 0.1369, 0.8171, 0.3206], ["O", 0.807, 0.5872, 0.4208], ["Si", 0.6486, 0.2939, 0.5339], ["La", 0.6017, 0.1003, 0.6363], ["Si", 0.2995, 0.8861, 0.3409], ["O", 0.6224, 0.8886, 0.3498], ["La", 0.5131, 0.9596, 0.7813], ["La", 0.5992, 0.9958, 0.4895], ["Si", 0.5314, 0.3098, 0.7317], ["O", 0.013, 0.6905, 0.4937], ["O", 0.5739, 0.3201, 0.7907], ["La", 0.8994, 0.9527, 0.4611], ["O", 0.9021, 0.308, 0.8952], ["La", 0.8252, 0.4087, 0.8316], ["O", 0.4979, 0.5063, 0.5824], ["Si", 0.3776, 0.078, 0.4237], ["O", 0.6142, 0.4909, 0.3451], ["O", 0.2056, 0.476, 0.7436], ["O", 0.5221, 0.1349, 0.5412], ["Si", 0.9687, 0.6742, 0.4356], ["O", 0.6855, 0.7243, 0.7251], ["La", 0.9662, 0.2731, 0.7279], ["Si", 0.2547, 0.7502, 0.6291], ["O", 0.806, 0.206, 0.7933], ["La", 0.2755, 0.5479, 0.8289], ["La", 0.9893, 0.8469, 0.6727], ["La", 0.8819, 0.3249, 0.4184], ["La", 0.0771, 0.5713, 0.3149], ["O", 0.3104, 0.428, 0.373], ["La", 0.8831, 0.7897, 0.8169], ["O", 0.1305, 0.3057, 0.8484], ["O", 0.4021, 0.6765, 0.4312], ["Si", 0.5556, 0.5709, 0.7316], ["O", 0.0535, 0.3757, 0.3562], ["O", 0.3091, 0.7504, 0.3359], ["O", 0.2868, 0.9232, 0.4016], ["O", 0.4988, 0.5391, 0.4803], ["O", 0.9082, 0.6833, 0.6044], ["Si", 0.8384, 0.7506, 0.5708], ["Si", 0.2167, 0.139, 0.726], ["O", 0.3735, 0.1939, 0.3889], ["O", 0.0749, 0.1291, 0.4047], ["O", 0.9351, 0.8926, 0.5411], ["O", 0.2835, 0.6419, 0.6636], ["O", 0.4429, 0.5631, 0.6892], ["O", 0.6334, 0.2901, 0.8903], ["H", 0.3472, 0.1229, 0.2699], ["H", 0.3118, 0.2353, 0.2777], ["H", 0.9566, 0.615, 0.2043], ["H", 0.8929, 0.6294, 0.2557], ["H", 0.5677, 0.1998, 0.8791], ["H", 0.9973, 0.3435, 0.8881], ["H", 0.5071, 0.9571, 0.8907], ["H", 0.3978, 0.5349, 0.928]]}, "structure_after_r2scan": {"lattice_angstrom": [[11.424, 0.0, 0.0], [-5.712, 9.894, 0.0], [0.0, 0.0, 25.883]], "sites_fractional": [["W", 0.1474, 0.6958, 0.0636], ["Se", 0.8121, 0.3623, 0.9995], ["Se", 0.8125, 0.3628, 0.129], ["W", 0.3115, 0.0285, 0.0648], ["Se", 0.9792, 0.6959, 0.9993], ["Se", 0.9801, 0.6969, 0.1266], ["W", 0.145, 0.1941, 0.0653], ["Se", 0.8119, 0.8629, 0.9993], ["Se", 0.8125, 0.8624, 0.1287], ["W", 0.3127, 0.5294, 0.0647], ["Se", 0.9799, 0.1954, 0.0003], ["Se", 0.9784, 0.196, 0.1293], ["W", 0.4795, 0.8635, 0.0647], ["Se", 0.1461, 0.5281, 0.9993], ["Se", 0.1455, 0.5293, 0.1288], ["W", 0.4792, 0.3618, 0.065], ["Se", 0.1465, 0.03, 0.9995], ["Se", 0.1449, 0.0279, 0.1296], ["W", 0.6456, 0.6958, 0.0642], ["Se", 0.311, 0.3597, 0.0014], ["Se", 0.3125, 0.3624, 0.1295], ["W", 0.8124, 0.0293, 0.0646], ["Se", 0.4793, 0.6977, 0.0003], ["Se", 0.4796, 0.6964, 0.1291], ["W", 0.6462, 0.1969, 0.0644], ["Se", 0.3136, 0.8637, 0.9995], ["Se", 0.312, 0.8616, 0.1291], ["W", 0.8114, 0.5278, 0.0638], ["Se", 0.478, 0.1947, 0.0002], ["Se", 0.4791, 0.1952, 0.1294], ["W", 0.9795, 0.8642, 0.0637], ["Se", 0.6445, 0.5281, 0.9996], ["Se", 0.6463, 0.5294, 0.1289], ["W", 0.9786, 0.3626, 0.0642], ["Se", 0.6464, 0.0306, 0.0], ["Se", 0.6463, 0.0301, 0.1291], ["Si", 0.3565, 0.0376, 0.5297], ["O", 0.1445, 0.2247, 0.3058], ["O", 0.9228, 0.5708, 0.241], ["O", 0.872, 0.6852, 0.3249], ["O", 0.6621, 0.8071, 0.4631], ["O", 0.5324, 0.1023, 0.4229], ["O", 0.8329, 0.1929, 0.6538], ["La", 0.5406, 0.7479, 0.6141], ["La", 0.1297, 0.6709, 0.7485], ["O", 0.7298, 0.6357, 0.5292], ["La", 0.4575, 0.6642, 0.3421], ["La", 0.5453, 0.4338, 0.8605], ["La", 0.5659, 0.2346, 0.3301], ["O", 0.7088, 0.3312, 0.5888], ["O", 0.95, 0.1385, 0.507], ["O", 0.2582, 0.1499, 0.8456], ["O", 0.9898, 0.0397, 0.8448], ["O", 0.1384, 0.1804, 0.7644], ["O", 0.3977, 0.0093, 0.3053], ["La", 0.3165, 0.2774, 0.61], ["Si", 0.0678, 0.2954, 0.521], ["O", 0.1626, 0.0907, 0.6718], ["O", 0.2434, 0.5006, 0.2873], ["O", 0.0484, 0.6014, 0.4024], ["Si", 0.1319, 0.1733, 0.8294], ["O", 0.9809, 0.4685, 0.6987], ["O", 0.1207, 0.8727, 0.8405], ["O", 0.6142, 0.4687, 0.7111], ["Si", 0.7317, 0.8907, 0.7257], ["O", 0.208, 0.2876, 0.5298], ["Si", 0.2832, 0.5043, 0.6878], ["O", 0.4573, 0.7207, 0.5261], ["La", 0.2965, 0.3004, 0.4418], ["O", 0.3511, 0.7576, 0.7833], ["O", 0.8813, 0.9781, 0.7005], ["O", 0.4099, 0.867, 0.617], ["O", 0.3195, 0.0948, 0.4761], ["O", 0.7779, 0.065, 0.4199], ["Si", 0.5109, 0.6846, 0.4738], ["Si", 0.7685, 0.541, 0.3582], ["O", 0.9637, 0.7405, 0.7461], ["O", 0.38, 0.2681, 0.7203], ["O", 0.7258, 0.9215, 0.7866], ["Si", 0.1893, 0.3769, 0.3279], ["O", 0.0938, 0.3989, 0.4731], ["O", 0.2949, 0.072, 0.5781], ["Si", 0.7393, 0.0356, 0.3573], ["La", 0.943, 0.4711, 0.6142], ["La", 0.8212, 0.0933, 0.8631], ["O", 0.6791, 0.9864, 0.5728], ["O", 0.1657, 0.7808, 0.6634], ["Si", 0.035, 0.0984, 0.3416], ["O", 0.7517, 0.2811, 0.4905], ["La", 0.8919, 0.069, 0.6017], ["O", 0.3982, 0.0236, 0.8366], ["O", 0.563, 0.1996, 0.7039], ["O", 0.3485, 0.9008, 0.509], ["Si", 0.0109, 0.8224, 0.3425], ["O", 0.7207, 0.1612, 0.3404], ["O", 0.0137, 0.3278, 0.5731], ["O", 0.0333, 0.9624, 0.3211], ["O", 0.8176, 0.4329, 0.3439], ["O", 0.5877, 0.9617, 0.8698], ["O", 0.4224, 0.5367, 0.8959], ["O", 0.4991, 0.5421, 0.7877], ["O", 0.5707, 0.3682, 0.5121], ["O", 0.2044, 0.367, 0.6552], ["O", 0.1732, 0.6519, 0.5783], ["La", 0.2145, 0.6651, 0.4902], ["O", 0.7706, 0.8007, 0.6118], ["O", 0.2405, 0.0186, 0.7592], ["O", 0.6189, 0.9093, 0.6929], ["O", 0.3812, 0.2107, 0.2613], ["O", 0.065, 0.534, 0.82], ["O", 0.8825, 0.0632, 0.3312], ["O", 0.0062, 0.8172, 0.4059], ["Si", 0.2553, 0.0087, 0.8244], ["O", 0.7704, 0.5851, 0.8518], ["Si", 0.578, 0.5097, 0.5289], ["O", 0.1338, 0.8085, 0.3174], ["O", 0.808, 0.579, 0.4197], ["Si", 0.6508, 0.2894, 0.5313], ["La", 0.6037, 0.0985, 0.6354], ["Si", 0.2969, 0.8798, 0.3373], ["O", 0.6246, 0.883, 0.3454], ["La", 0.5223, 0.9671, 0.7814], ["La", 0.6018, 0.9904, 0.4877], ["Si", 0.5408, 0.3111, 0.7332], ["O", 0.0154, 0.6821, 0.4917], ["O", 0.5836, 0.3212, 0.7925], ["La", 0.9027, 0.9485, 0.4592], ["O", 0.9114, 0.3105, 0.8993], ["La", 0.8358, 0.4134, 0.8351], ["O", 0.4973, 0.497, 0.581], ["Si", 0.3796, 0.0714, 0.4208], ["O", 0.6141, 0.48, 0.344], ["O", 0.2133, 0.4779, 0.7433], ["O", 0.526, 0.1299, 0.5387], ["Si", 0.9704, 0.6668, 0.4336], ["O", 0.691, 0.7271, 0.7228], ["La", 0.973, 0.2734, 0.7273], ["Si", 0.258, 0.745, 0.6272], ["O", 0.8152, 0.2131, 0.7944], ["La", 0.2856, 0.5525, 0.8281], ["La", 0.9917, 0.8439, 0.6714], ["La", 0.8849, 0.3174, 0.4166], ["La", 0.0755, 0.5634, 0.3122], ["O", 0.3096, 0.4223, 0.3698], ["La", 0.8979, 0.7974, 0.8186], ["O", 0.1403, 0.3091, 0.849], ["O", 0.406, 0.6729, 0.4293], ["Si", 0.5633, 0.5728, 0.7307], ["O", 0.0536, 0.3682, 0.3526], ["O", 0.3086, 0.7452, 0.3322], ["O", 0.2853, 0.9178, 0.3978], ["O", 0.5007, 0.5343, 0.4787], ["O", 0.911, 0.6792, 0.603], ["Si", 0.8409, 0.7463, 0.5694], ["Si", 0.2292, 0.1373, 0.7281], ["O", 0.3773, 0.1884, 0.3859], ["O", 0.0784, 0.126, 0.402], ["O", 0.938, 0.8873, 0.539], ["O", 0.2894, 0.6375, 0.6612], ["O", 0.4482, 0.5589, 0.6881], ["O", 0.6404, 0.3031, 0.8962], ["H", 0.3462, 0.114, 0.2671], ["H", 0.3098, 0.2263, 0.2738], ["H", 0.9451, 0.6124, 0.2069], ["H", 0.8806, 0.6143, 0.2596], ["H", 0.5755, 0.211, 0.8862], ["H", 0.0061, 0.3443, 0.8911], ["H", 0.5165, 0.9711, 0.8858], ["H", 0.3701, 0.4961, 0.9267]]}, "definitions": "The barrier for holes is the channel's valence edge less the insulator's, and that for electrons is the insulator's conduction edge less the channel's. By our own rule, the glass's valence edge passes over one filled level for every 20 anions, which in oxides usually puts it 0.2 to 0.7 eV under the highest, and with nitrogen can put it further. Its conduction edge passes over up to as many empty levels that are spread over fewer than ten atoms.", "run_times": ["r²SCAN and HSE06 on the channel in our DFT code, 2 runs (3 to 12 atoms): 24 to 45 s each on 16 vCPUs (AMD EPYC, Intel Xeon).", "melt, quench and vibrations of the glass with PET-MAD, 6 runs (99 atoms): 2,179 to 2,580 s each on 4 vCPUs (AMD EPYC).", "r²SCAN relaxation of the glass in our DFT code, 6 runs (99 atoms): 121 to 336 s each on 16 vCPUs (AMD EPYC, Intel Xeon).", "levels of the glass in our DFT code, once with HSE06 and twice with dielectric-dependent PBE0, 6 runs (99 atoms): 197 to 767 s each on 16 vCPUs (AMD EPYC, Intel Xeon).", "melt and quench of the film with PET-MAD, 16 runs (133 atoms): 1,903 to 3,085 s each on 4 vCPUs (AMD EPYC).", "relaxation of the sheet on the film with PET-MAD and D3, 16 runs (169 atoms): 377 to 664 s each on 4 vCPUs (AMD EPYC).", "r²SCAN+rVV10 relaxation of the stack in our DFT code, 16 runs (169 atoms): 89 to 166 s each on 16 vCPUs (AMD EPYC, Intel Xeon)."]}